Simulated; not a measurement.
{"formula": "C18H14FNO3S", "space_group": "P-1", "property": "effective masses", "method": {"name": "r²SCAN+rVV10 without spin–orbit coupling or phonons, as the bare bands' conductivity masses, averaged over each edge's carriers at 300 K", "program": "The DFT code and BoltzTraP2 26.3.1"}, "notes": ["A carrier's mass is the harmonic mean over directions.", "The distance to the next band is the least at one k-point, among the states within 0.1 eV of the edge.", "A density-of-states mass gives the effective density of states at 300 K, and can lie under the conductivity mass where a band isn't parabolic.", "Coordinates of k are in the reciprocal axes of the conventional cell.", "The remaining notes are on the crystal's structure and ground state.", "In a crystal of molecules, the gap in r²SCAN+rVV10 was typically 35 to 45% narrower than by G₀W₀ in our tests."], "structure": {"cell": {"a": 8.081, "b": 9.419, "c": 11.314, "alpha": 102.22, "beta": 108.69, "gamma": 103.03}, "sites": [["C", "2i", 0.0335, 0.4785, 0.1854], ["C", "2i", 0.0666, 0.3513, 0.1241], ["C", "2i", 0.1469, 0.6229, 0.2026], ["C", "2i", 0.2113, 0.3631, 0.0817], ["C", "2i", 0.2095, 0.1689, 0.6391], ["C", "2i", 0.2229, 0.1206, 0.5185], ["C", "2i", 0.2358, 0.3228, 0.6951], ["C", "2i", 0.2285, 0.8153, 0.6943], ["C", "2i", 0.2341, 0.7726, 0.5707], ["C", "2i", 0.2621, 0.2276, 0.4561], ["C", "2i", 0.2741, 0.4287, 0.6307], ["C", "2i", 0.2868, 0.3813, 0.5098], ["C", "2i", 0.2925, 0.638, 0.161], ["C", "2i", 0.3253, 0.5082, 0.1014], ["C", "2i", 0.3897, 0.8614, 0.8056], ["C", "2i", 0.3997, 0.7755, 0.5569], ["C", "2i", 0.4399, 0.1819, 0.3317], ["C", "2i", 0.4444, 0.1381, 0.2066], ["H", "2i", 0.0806, 0.5374, 0.783], ["H", "2i", 0.1191, 0.724, 0.2472], ["H", "2i", 0.0998, 0.8147, 0.7047], ["H", "2i", 0.1083, 0.7363, 0.484], ["H", "2i", 0.18, 0.087, 0.6898], ["H", "2i", 0.1612, 0.0396, 0.1072], ["H", "2i", 0.2041, 0.0016, 0.4732], ["H", "2i", 0.2287, 0.3597, 0.7902], ["H", "2i", 0.2952, 0.5488, 0.6743], ["H", "2i", 0.316, 0.4615, 0.4575], ["H", "2i", 0.3812, 0.75, 0.1739], ["H", "2i", 0.3879, 0.8963, 0.9026], ["H", "2i", 0.4043, 0.7424, 0.4606], ["H", "2i", 0.4382, 0.5193, 0.0689], ["O", "2i", 0.0668, 0.1073, 0.8905], ["O", "2i", 0.2711, 0.179, 0.3341], ["O", "2i", 0.4031, 0.2444, 0.9711], ["N", "2i", 0.2776, 0.09, 0.0945], ["S", "2i", 0.2404, 0.1958, -0.0029], ["F", "2i", 0.045, 0.7884, 0.8968]], "relaxed_in": "r²SCAN+rVV10", "starting_structure": "a measured one from the Crystallography Open Database"}, "values": {"electron_mass_mₑ": 8.3, "electron_masses_by_direction_mₑ": {"at 30° from the normal to the bc plane": 4.8, "at 14° from c": 9.5, "at 11° from the normal to the ac plane": 20}, "electron_density_of_states_mass_mₑ": 5.6, "effective_density_of_conduction_states_at_300_K_per_cm3": 3.3e+20, "conduction_bottom_at": "zone-boundary point k = (−0.5, 0.5, 0.5)", "distance_to_the_next_conduction_band_eV": 0.26, "hole_mass_mₑ": 17, "hole_masses_by_direction_mₑ": {"at 14° from the normal to the bc plane": 12, "at 23° from the normal to the ac plane": 16, "at 11° from [01−1]": 42}, "hole_density_of_states_mass_mₑ": 8.0, "effective_density_of_valence_states_at_300_K_per_cm3": 5.7e+20, "valence_top_at": "zone-boundary point k = (0, 0.5, 0)", "distance_to_the_next_valence_band_eV": 0.01}, "ground_state": {"method": "r²SCAN+rVV10", "program": "dft", "energy_above_hull_meV_per_atom": 268, "magnetic_order": "none"}, "notes_on_the_results": {"on_the_method": {"known_error": "We have no test on crystals of molecules or on bands as narrow as its electrons' and holes', whose masses depend strongly on the functional, and whose real carriers often hop as small polarons."}}, "run_times": {"this_property": ["r²SCAN+rVV10 single point with band energies, 4 runs (76 atoms, 12 k-points): from 17 s (bands at 42 k-points) to 68 s (bands at 320 k-points) on 16 vCPUs, summing to 3.1 min.", "BoltzTraP2, band interpolation and Boltzmann transport (76 atoms, 5 bands, 192 irreducible k-points): 3 s on 4 vCPUs (AMD EPYC).", "Together these used 51 vCPU-minutes."]}}